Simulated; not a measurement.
{"film": "amorphous Hf₂Si₂O₅N₂", "guest": "Cr", "charge": "+2", "method": "Plane-wave PAW DFT in our DFT code, at Γ, in fixed periodic cells with one added atom of the guest. Many starts were proposed by a learned potential, and r²SCAN found every structure here, with a cutoff of 330 eV, coarse grids and a held total spin. Energies are single points at those structures, with a free spin and the program's search for lower electronic states, in r²SCAN, r²SCAN+rVV10 and PBEsol at 570 eV, and in HSE06 and DD-PBE0 at 510 eV. (The cutoffs are smooth, and the program's warnings quote their upper ends, 10% higher.) Another method may prefer another site, spin or path than r²SCAN's. DD-PBE0 is PBE0 with 1/ε∞ of exact exchange, here 0.27. A full shell with a wide gap was tested for a magnetic state only in r²SCAN. There is no spin–orbit coupling, and no thermal or zero-point term. A cell's highest filled and lowest empty Kohn–Sham levels are given where they lie at the guest, shifted for its images, which can put them outside the gap.", "cells": "The film is modelled by 6 periodic cells, with no surface, which were chosen from 12 for a low energy, a wide gap and few dangling bonds. First the learned potential PET-MAD-S 1.6 quenched them from the melt at a median rate of about 70 K/ps, with springs to keep hot anions from pairing. r²SCAN, in an earlier build of our DFT code, then aged each by keeping whichever of over 100 local disturbances lowered it, and r²SCAN+rVV10 relaxed it to zero stress. This record uses 2 of them.", "check_against_measurements": "This film and charge haven't been checked. In the method's main check, which it missed, singly charged ions' barriers in SiO₂ and As₂Se₃ were about a quarter too low. Six looser comparisons were from 56% too low to 31% too high, and four disputed or doubtful measurements were missed by factors of 2 to 9.", "known_errors": "Cells' barriers scatter by a median 21% of their mean. A missed chain leaves a barrier too high, and a missed site too low. Searched twice as hard from another seed, 11 barriers under 2.8 eV moved by a mean of 7% (37% at worst). Higher ones are usually too high: 11 moved by a mean of 12% (39% at worst), mostly downwards. The RPA, at r²SCAN's structures, differed from 113 full shells' barriers by a mean of 4%, and VASP's r²SCAN from 14 barriers by 1%. In cells four times as large, 9 barriers at charge +1 moved by a mean of 1.4%, and 3 other saddles weren't found again. Real films have rarer and deeper traps, and other defects, than a few small cells do.", "film_alone": {"atoms_in_a_cell": {"Hf": 20, "N": 20, "O": 50, "Si": 20}, "density_g_per_cm3": 6.31, "r²SCAN_permittivity_at_Γ_as_a_median_of_three_cells": {"static": 11.9, "optical": 3.76}, "gap_at_Γ_eV": {"r²SCAN": 3.48, "r²SCAN+rVV10": 3.44, "PBEsol": 3.03, "HSE06": 4.38, "DD-PBE0": 5.3}}, "definitions": "A cell's barrier is the highest top on the lowest chain of hops found that takes the guest from its lowest site to a site at least 10 Å away, and counts from the lowest site. The search, in r²SCAN, pulled the guest from the low sites in many directions, ran elastic bands between some of them, converged the saddles that mattered, and relaxed to both sides of each. The other methods were run only at the first site and r²SCAN's one or two highest tops, so they can miss their own highest. It's that atom's own barrier, with no field and no other defect. The charge is the whole cell's, and the barrier has no correction for its images. The film's strain energy is that of its atoms as they stand, with the guest taken away, over the untouched film. Its lasting change compares the last site with the first, each emptied and relaxed. Two of the film's atoms count as bonded up to 0.33 Å over their covalent radii's sum, unless both are Si, Ge, B or P and they share two or more N, O or C neighbours. A bond is listed as broken or made only if their distance also changes by over 0.5 Å, and a metal's contacts with metals, Si or Ge aren't listed.", "this_charge's_mean_energy_over_the_stablest_at_mid-gap_eV": {"r²SCAN": 0.0, "HSE06": 0.0}, "mean_barrier_eV": {"r²SCAN": 2.88, "r²SCAN+rVV10": 2.89, "PBEsol": 2.82, "HSE06": 2.9, "DD-PBE0": 2.93}, "methods_spread_percent_of_r²SCAN's": 4, "methods_agree_on_the_cells'_order": true, "rates": {"about": "log₁₀ of the rate a second of such a move, from each method's mean barrier, with an assumed prefactor of 10¹³ a second, no field, and the film and the charge unchanged. An error of 0.2 eV is 1.5 powers of ten at 400 °C.", "100 °C": {"r²SCAN": -25.9, "r²SCAN+rVV10": -26.0, "PBEsol": -25.1, "HSE06": -26.2, "DD-PBE0": -26.6, "r²SCAN's_slowest_and_fastest_cells": [-30.8, -21.0]}, "400 °C": {"r²SCAN": -8.6, "r²SCAN+rVV10": -8.6, "PBEsol": -8.1, "HSE06": -8.7, "DD-PBE0": -8.9, "r²SCAN's_slowest_and_fastest_cells": [-11.3, -5.9]}}, "by_cell": {"cell 1": {"search": "12 paths that a learned potential proposed, 405 pulls (10 of them drawing together atoms of the film that had lost a bond) and 21 bands met 159 sites and 47 converged saddles, in 15,174 force calls, of which the last 7,267 gained little or nothing.", "barrier_eV": {"r²SCAN": 3.24, "r²SCAN+rVV10": 3.24, "PBEsol": 3.04, "HSE06": 3.35, "DD-PBE0": 3.38}, "r²SCAN": {"lowest_site": {"film's_bonds_changed": {"broken": {"Hf–N": 1, "Si–N": 1, "Si–O": 1}, "made": {"Si–N": 1, "Si–O": 1}}, "neighbours_Å": "O 2.03, N 2.05, O 2.06, N 2.26", "guest's_Bader_charge_e": 1.41, "cell's_moment_μB": 4.0, "guest's_Hirshfeld_moment_μB": 3.64, "highest_filled_level": {"over_the_film's_valence_edge_eV": 0.59, "share_on_the_guest": 0.66}, "film's_strain_energy_eV": 2.62}, "highest_top": {"distance_from_the_lowest_site_Å": 1.6, "film's_bonds_changed_since_then": {"broken": {"Hf–O": 5, "Hf–N": 2, "Si–N": 1, "Si–O": 1}, "made": {"Hf–O": 2, "Hf–N": 2, "Si–N": 1, "Si–O": 1}}, "guest's_Bader_charge_e": 1.42, "cell's_moment_μB": 4.0, "guest's_Hirshfeld_moment_μB": 3.47, "highest_filled_level": {"over_the_film's_valence_edge_eV": 0.47, "share_on_the_guest": 0.76}, "film's_strain_energy_eV": 4.33}, "hops": [{"top_eV": 1.3, "next_site_eV": 0.73, "neighbours_there_Å": "O 1.96, O 2.06, N 2.17, N 2.17", "guest_moves_Å": 0.1, "film's_largest_move_Å": 1.4}, {"top_eV": 1.57, "neighbours_at_the_top_Å": "O 1.97, O 2.04, N 2.17, N 2.19", "next_site_eV": 1.13, "neighbours_there_Å": "O 2.00, O 2.01, N 2.17, N 2.22", "guest_moves_Å": 0.1, "film's_largest_move_Å": 1.7}, {"top_eV": 3.24, "neighbours_there_Å": "O 1.87, O 1.98, O 2.00, O 2.05", "guest_moves_Å": 1.8, "film's_largest_move_Å": 2.0, "lesser_sites_passed": 1}, {"neighbours_at_the_top_Å": "O 1.89, O 2.02, O 2.10, O 2.41", "next_site_eV": 1.3, "neighbours_there_Å": "O 1.96, N 2.12, O 2.14, O 2.18, O 2.42, O 2.51", "guest_moves_Å": 2.7, "film's_largest_move_Å": 0.8, "lesser_sites_passed": 1}, {"top_eV": 3.02, "neighbours_at_the_top_Å": "N 2.01, O 2.07, O 2.15, O 2.31, O 2.37, O 2.61", "next_site_eV": 1.64, "guest_moves_Å": 3.7, "film's_largest_move_Å": 0.6}, {"top_eV": 3.17, "neighbours_at_the_top_Å": "O 1.92, O 2.10, O 2.17, N 2.32, O 2.63", "next_site_eV": 1.1, "neighbours_there_Å": "O 1.99, O 2.01, N 2.15, N 2.22", "guest_moves_Å": 4.3, "film's_largest_move_Å": 1.1, "lesser_sites_passed": 2}], "film's_bonds_changed_at_the_end": {"broken": {"Hf–O": 5, "Hf–N": 1, "Si–N": 1, "Si–O": 1}, "made": {"Hf–N": 3, "Hf–O": 4, "Si–N": 1, "Si–O": 1}}, "lasting_change_in_the_film_eV": -0.22}}, "cell 2": {"search": "4 paths that a learned potential proposed, 185 pulls and 14 bands met 100 sites and 24 converged saddles, in 7,678 force calls, of which the last 3,905 gained little or nothing.", "barrier_eV": {"r²SCAN": 2.52, "r²SCAN+rVV10": 2.54, "PBEsol": 2.61, "HSE06": 2.46, "DD-PBE0": 2.47}, "r²SCAN": {"lowest_site": {"film's_bonds_changed": {"broken": {"Hf–O": 2}, "made": {"Hf–O": 2}}, "neighbours_Å": "O 1.89, O 1.97, O 2.02, O 2.05", "guest's_Bader_charge_e": 1.44, "cell's_moment_μB": 4.0, "guest's_Hirshfeld_moment_μB": 3.54, "highest_filled_level": {"over_the_film's_valence_edge_eV": 0.26, "share_on_the_guest": 0.77}, "film's_strain_energy_eV": 2.9}, "highest_top": {"distance_from_the_lowest_site_Å": 2.9, "film's_bonds_changed_since_then": {"broken": {"Hf–O": 2}, "made": {"Hf–O": 2}}, "neighbours_Å": "O 2.01, O 2.03, O 2.34, O 2.40", "guest's_Bader_charge_e": 1.4, "cell's_moment_μB": 4.0, "guest's_Hirshfeld_moment_μB": 3.69, "highest_filled_level": {"over_the_film's_valence_edge_eV": -0.46, "share_on_the_guest": 0.74}, "lowest_empty_level": {"over_the_film's_valence_edge_eV": 1.03, "share_on_the_guest": 0.72}, "film's_strain_energy_eV": 2.35}, "hops": [{"neighbours_at_the_top_Å": "O 1.89, O 1.98, O 2.15, O 2.63", "neighbours_there_Å": "O 1.93, O 1.96, O 2.01, O 2.07", "guest_moves_Å": 2.0, "film's_largest_move_Å": 1.0, "lesser_sites_passed": 1}, {"neighbours_at_the_top_Å": "O 2.01, O 2.03, O 2.34, O 2.40", "neighbours_there_Å": "O 1.98, O 2.03, O 2.08, N 2.12", "guest_moves_Å": 2.7, "film's_largest_move_Å": 0.6, "lesser_sites_passed": 2}, {"neighbours_at_the_top_Å": "O 1.98, O 2.17, N 2.24", "neighbours_there_Å": "N 2.11, O 2.12, N 2.19, N 2.65, N 2.66", "guest_moves_Å": 4.7, "film's_largest_move_Å": 0.5, "lesser_sites_passed": 3}, {"neighbours_at_the_top_Å": "N 1.85, O 2.00", "neighbours_there_Å": "N 1.92, O 1.98, O 2.07, N 2.68", "guest_moves_Å": 1.5, "film's_largest_move_Å": 1.1, "lesser_sites_passed": 1}, {"top_is": "a site with next to no barrier beside it", "neighbours_at_the_top_Å": "N 1.92, O 2.00, O 2.27, O 2.38", "guest_moves_Å": 1.1, "film's_largest_move_Å": 1.1, "lesser_sites_passed": 1}, {"neighbours_at_the_top_Å": "O 1.91, N 1.96, O 2.03", "neighbours_there_Å": "N 1.98, O 2.02, O 2.08, N 2.09", "guest_moves_Å": 2.4, "film's_largest_move_Å": 1.2, "lesser_sites_passed": 1}], "film's_bonds_changed_at_the_end": {"broken": {"Hf–O": 3, "Hf–N": 1}, "made": {"Hf–O": 4}}, "lasting_change_in_the_film_eV": 0.0}}}, "doubts": ["Some of these results are doubtful; see the notes after them."], "notes_on_the_results": {"doubts": ["In the single step over the highest top in cell 1, one of the film's atoms moves 2.1 Å, and the guest only 0.4 Å. That may be what frees the guest, or a lower chain may avoid it."]}, "run_times": ["further relaxations at one charge, in r²SCAN at the searches' cutoff, in our DFT code, 2 runs (111 atoms): 137 to 155 s each on one H100.", "a stretch of the search for hops, in r²SCAN at the searches' cutoff, in our DFT code, 4 runs (111 atoms): 862 to 2,571 s each on one H100.", "searches for saddles and their ends with a learned potential, and not DFT, 4 runs (111 atoms): 408 to 513 s each on one shared H100.", "saddles from proposed paths, in r²SCAN at the searches' cutoff, in our DFT code, 2 runs (111 atoms): 187 to 559 s each on one H100.", "bands that could complete a lower chain, in r²SCAN at the searches' cutoff, in our DFT code, 2 runs (111 atoms): 83 to 123 s each on one H100.", "single points in r²SCAN, with the search for lower states, in our DFT code, 7 runs (110 to 111 atoms): 291 to 1,171 s each on 8 vCPUs (AMD EPYC 9755).", "single points in r²SCAN, then r²SCAN+rVV10, then PBEsol, with the search for lower states, in our DFT code, 6 runs (111 atoms): 336 to 728 s each on 8 vCPUs (AMD EPYC 9755).", "single points in HSE06, then DD-PBE0, with the search for lower states, in our DFT code, 6 runs (111 atoms): 34 to 49 s each on one H100.", "relaxations of the film with the guest taken out, in r²SCAN at the searches' cutoff, in our DFT code, 2 runs (110 atoms): 294 to 506 s each on 4 vCPUs (AMD EPYC 9755)."]}